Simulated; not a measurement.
{"formula": "GaAlO3", "space_group": "C2/m", "property": "vacancy", "of": {"defect": "Al vacancy", "charge": 0}, "method": {"name": "r²SCAN supercell, relaxed in a fixed cell", "program": "dft", "known_error": "In 25 pure metals the vacancy's energy was 0.3 eV from the measured one on average and up to 1.1 eV off, and five vacancies other than O's in compounds with a gap were 0.2 to 1.1 eV too low; no alloy or metallic compound was checked, and of magnetic compounds only two oxides, whose O vacancies were 0.3 and 0.9 eV too high."}, "notes": ["It is in a supercell of 100 atoms that repeats every 10.3 Å.", "In the compound the chemical potential of Al is at most its element's, and wherever it is lower, the vacancy costs less by as much.", "Only the neutral defect was calculated, though in a crystal with a gap a charged one may cost less.", "The remaining notes are on the crystal's structure and ground state.", "The gap in r²SCAN is typically 20 to 30% too narrow, by our tests."], "caution": "Some of these results are doubtful; see the notes after them.", "values": {"formation_energy_with_its_atom_put_in_its_element_eV": 13.26, "the_same_with_no_atom_moved_eV": 14.44, "element_as": "fcc Al (space group Fm-3m)", "change_of_net_moment_muB": 3.0}, "structure": {"cell": {"a": 12.003, "b": 2.954, "c": 5.724, "beta": 104.26}, "sites": [["Ga", "4i", 0.0915, 0, 0.2969], ["Al", "4i", 0.3399, 0, 0.1816], ["O", "4i", 0.1651, 0, 0.6174], ["O", "4i", 0.1751, 0, 0.0611], ["O", "4i", 0.4988, 0, 0.2409]], "relaxed_in": "r²SCAN", "starting_structure": "an ordered model of a disordered alloy, made by putting other elements into a structure from the Materials Project or the Crystallography Open Database and relaxing it with the learned potential PET-OMat"}, "ground_state": {"method": "r²SCAN", "program": "dft", "energy_above_hull_meV_per_atom": 2, "magnetic_order": "none"}, "notes_on_the_results": {"notes": ["Relaxing moves the nearest atoms: 6 O by between 0.01 Å inwards and 0.34 Å outwards. The distances that shorten by 0.4 Å or more, to under 3.6 Å, are 2 O–O from 3.08 to 2.65 Å.", "The crystal's gap in r²SCAN is 3.99 eV, and the vacancy leaves 3.0 empty states in it, about 0.5 eV above the valence band (from 0.3 to 0.7 eV in this cell). Its filled levels lie up to about 0.1 eV above the valence band.", "Many real oxides, nitrides and halides trap a hole on one or two anions beside a cation's vacancy, and a functional without exact exchange tends to spread it. So such a vacancy's empty levels may lie much deeper in the gap, and nothing here shows that it is a shallow acceptor.", "A learned potential (PET-OMat) gave DFT its first guess. It also pushed the atoms around this vacancy to look for other minima, and found three low ones. None of those led DFT to a clearly lower form. From the undistorted crystal, DFT reached the same energy. Four further starting structures for DFT had a new bond between two of the vacancy's anions. Those gave no clearly lower form. Also relaxed: the same site from a pushed guess, 0.49 eV higher (its largest move is O's 1.10 Å, its shortest new contact is O–O at 1.46 Å and its highest filled level lies about 0.4 eV above the valence band); the same site from another pushed guess, 0.55 eV higher (its largest move is O's 0.89 Å, its shortest new contact is O–O at 1.32 Å and its highest filled level lies about 0.5 eV above the valence band); the same site from another pushed guess, 0.92 eV higher (its largest move is O's 0.77 Å and its shortest new contact is O–O at 1.52 Å); the same site from a starting structure with bonded anions, 2.27 eV higher."]}, "run_times": {"this_property": ["The learned potential PET-OMat, relaxations of a supercell with a vacancy (99 atoms, 1 defect position): 71 s on 16 vCPUs (AMD EPYC).", "r²SCAN relaxation in a fixed cell, 19 runs (9 k-points): from 32 s (99 atoms, 5 steps) to 3.4 min (99 atoms, spin-polarised, 10 steps) on 16 vCPUs (AMD EPYC), summing to 31 min.", "r²SCAN single point, 24 runs (99 atoms, spin-polarised): from 42 s to 85 s (both of those: 9 k-points) on 16 vCPUs (AMD EPYC), summing to 24 min.", "r²SCAN single point, 2 runs (10 atoms): 4 s (90 k-points) and 5 s (160 k-points) on 4 vCPUs (AMD EPYC).", "Together these used 15 vCPU-hours.", "Its runs, timed or not, include those on the perfect crystal, but not any shared ones behind its element's energy."]}}